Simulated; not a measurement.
{"fragment": "CH2CHCH2", "formula": "C3H5", "covered_by": "Cl*, 8 in the cell, or 5.1 a nm²", "face": "IrSi(011)", "about": "Part of a network of reactions for the thermal atomic layer deposition of IrSi on itself. The slab was cut from the crystal at rev-vdW-DF2's lattice (a = 5.556, b = 3.295, c = 6.265 Å), and is 7.4 Å thick, with its lowest 50% of atoms held and Si outermost. In rev-vdW-DF2 it had the lowest surface energy, by only 1 to 3%, of 38 endings of 9 low-index faces that aren't polar, each in its smallest cell, at chemical potentials midway between those of the film's equilibria with its two neighbouring solids. In rev-vdW-DF2's tests of this slab with Cl, CO and an adatom, a finer k-mesh than the energies' moved an energy of adsorption by up to 0.03 eV (1.6%), and more held layers by 0.07 eV (4.1%), where the percentages are of those energies' mean size.", "method": "Plane-wave PAW DFT in our DFT code. rev-vdW-DF2 made the structures and vibrations, from starts that learned potentials proposed, and r²SCAN+rVV10, optB88-vdW and RPBE are single points on those structures. optB88-vdW is close kin to rev-vdW-DF2, so their agreement shows little. RPBE has no dispersion, so it binds large fragments too weakly, to the slab and to each other. A star marks what is adsorbed. Energies are electronic, with no zero-point energy unless they say so. PET-MAD ran with D3 dispersion. The slab is Ir48Si48, with its lowest 48 atoms held, in a cell of 1.57 nm² by 22.5 Å, with a dipole correction. Its k-mesh is 2×2 shifted for structures and 2×2 shifted for energies, which are extrapolated from a Gaussian smearing of 0.2 eV. Each energy had a search for lower electronic states. rev-vdW-DF2's also tested for a magnet, and the other methods have spin only where it found one. In a bond or a structure the slab's atoms are marked (s) and the layer's (l), and z is from the slab's highest atom under the layer alone. Atoms count as bonded within 1.22 times the sum of their covalent radii plus 0.1 Å, and hollows of different stacking aren't told apart. Wavenumbers are with the slab held still, so by the reduced mass the stretch of a bond to one of its atoms is too low, by up to about half where that atom is much the lighter. The layer is held still too, so the stretch of a heavy atom's bond to one of its light atoms can be several times too low. The layer's copies are spectators, and whatever the equation names is added to them. Every structure has that same count, which stay whole on the slab but are arranged anew, and its energy is taken against the layer alone, as its own search arranged it, which needn't be the lowest way. What is added can squeeze the spectators into the rest of a small cell, which can cost more than on a wide face at this coverage. Only a metal atom that is added, bare or in a complex, may bond to spectators, and not if one of its ligands is their like. Any other bond to one counts as another species, and so as another step. Whether such a layer would form, or last at a process's temperature, isn't tested here.", "the_layer_alone_in_rev-vdW-DF2": {"copies_by_their_bonds": {"Cl to 1 Si": 8}}, "known_errors": ["Against 9 binding energies of H, O and small molecules on Ru, Rh and Ir, derived from measurements, the mean absolute error was 0.33 eV (29% of the mean size) in rev-vdW-DF2, 0.49 (43%) in r²SCAN+rVV10, 0.33 (29%) in optB88-vdW and 0.29 (25%) in RPBE. In rev-vdW-DF2, all of them were too strong. RPBE's error is mostly that of NH₃ and two alkanes, which it binds too weakly or not at all. In rev-vdW-DF2, 7 differences between them of over 0.2 eV (0.61 on average) were 25% off, and 100% had the right sign. So rev-vdW-DF2 missed our pass mark (0.2 eV and 25%, with differences under 50% off and 85% right in sign). Trends between faces are barely tested. No measured case had a halogen, a precursor or a large ligand, or was on Mo or a compound.", "That check is of clean faces. Among spectators only two values were checked, water's binding among O on Ru and CO's barrier to burning among O on Rh (with 0.44 of a layer, against the measured 0.5), and the mean absolute error was 0.18 eV (20% of the mean size) in rev-vdW-DF2, 0.33 (37%) in r²SCAN+rVV10, 0.18 (21%) in optB88-vdW and 0.27 (30%) in RPBE. These are too few for a pass.", "A lower arrangement may exist. A fragment that is no step's reactant has seldom had such a start.", "Of 161 random states and tops on covered faces, a search twice as long from another seed found one lower by over 0.1 eV for 29 (18%), by 1.12 eV at most, and only a higher one for 25. It found one for 1 of the 2 that had none.", "In 14 random cases with no spin in the narrower cells, VASP's r²SCAN+rVV10 gave the saddles' heights over their two ends within 0.008 eV of this program's on average (1.0% of their mean size), and 0.04 eV at worst."], "search": "The learned potential PET-MAD relaxed 64 starts, and then 32 changes to the lowest. Some were set aside, as it bonded to a spectator (1 start). Another learned potential relaxed the lowest again. DFT relaxed 5 of the proposed structures.", "reaction": "3 CH4(g) → CH2CHCH2* + 3.5 H2(g)", "its_energy_eV": {"covered": {"rev-vdW-DF2": 2.68, "r²SCAN+rVV10": 2.94, "optB88-vdW": 2.71, "RPBE": 4.29, "range": "1.61 eV, 51% of their mean size (0.26 eV without RPBE)", "signs": "agree"}, "clean": {"rev-vdW-DF2": 1.86, "r²SCAN+rVV10": 1.91, "optB88-vdW": 1.93, "RPBE": 2.93}}, "rise_from_the_clean_face_eV": {"rev-vdW-DF2": 0.82, "r²SCAN+rVV10": 1.03, "optB88-vdW": 0.78, "RPBE": 1.37, "range": "0.59 eV, 59% of their mean size (0.25 eV without RPBE)", "signs": "agree"}, "in_rev-vdW-DF2": {"bonded": "C to 1 Ir (×3)", "bonded_on_the_clean_face": "C to 1 Si (×2); C to 1 Ir", "bonds_to_the_slab_Å": {"C1–Ir(s)": [2.17], "C4–Ir(s)": [2.26], "C6–Ir(s)": [2.32]}, "own_bonds_Å": {"C1–H2": 1.1, "C1–H3": 1.1, "C1–C4": 1.48, "C4–H5": 1.09, "C4–C6": 1.4, "C6–H7": 1.09, "C6–H8": 1.09}, "bader_charge_e": 0.0, "bader_charges_e": {"C1": -0.1, "H2": 0.07, "H3": 0.01, "C4": -0.07, "H5": 0.08, "C6": -0.12, "H7": 0.07, "H8": 0.05}, "work_function_eV": {"the_layer_alone": 6.01, "with_it": 5.76}, "wavenumbers_cm-1": "163 237 248 295 408 435 527 755 798 913 952 971 1058 1101 1171 1233 1377 1406 1475 2940 3027 3037 3051 3130", "to_the_nearest_spectators_Å": ["H5–Cl(l) 2.36", "H2–Cl(l) 2.47", "H7–Cl(l) 2.55"], "structure_Å": "C1 0.00 0.00 1.27; H2 -0.87 0.12 1.92; H3 0.68 0.85 1.42; C4 0.72 -1.26 1.53; H5 1.61 -1.19 2.16; C6 0.16 -2.54 1.42; H7 0.58 -3.35 2.01; H8 -0.89 -2.68 1.14; Ir(s) -0.67 0.01 -0.79; Ir(s) 1.36 -2.01 -0.50; Cl(l) 3.94 -0.80 2.09; Cl(l) -3.02 -1.09 2.09; Cl(l) 2.80 -4.59 2.02"}, "run_times": ["a search for a fragment's layers with the learned potential PET-MAD (120 atoms): 4,595 s on 16 vCPUs (AMD EPYC).", "anneals by molecular dynamics, and relaxations with a learned potential, and not DFT (104 atoms): 105 s on one shared H100.", "relaxations with a learned potential, and not DFT, 2 runs (104 to 112 atoms): 1 to 2 s each on one shared H100.", "rev-vdW-DF2 relaxation of a slab in our DFT code, 8 runs (104 to 112 atoms): 94 to 185 s each on 16 vCPUs (AMD EPYC, Intel Xeon).", "rev-vdW-DF2 single point on a slab in our DFT code, with a search for lower electronic states, 4 runs (104 to 112 atoms): 66 to 672 s each on 16 vCPUs (AMD EPYC, Intel Xeon).", "a search for a fragment's poses with the learned potential PET-MAD (104 atoms): 527 s on 16 vCPUs (Intel Xeon).", "a search for a fragment's poses among spectators with the learned potential PET-MAD (112 atoms): 233 s on 16 vCPUs (AMD EPYC).", "r²SCAN+rVV10 single point on a slab in our DFT code, with a search for lower electronic states, 2 runs (104 to 112 atoms): 209 to 232 s each on 16 vCPUs (AMD EPYC).", "optB88-vdW single point on a slab in our DFT code, with a search for lower electronic states, 2 runs (104 to 112 atoms): 34 to 42 s each on 16 vCPUs (AMD EPYC).", "RPBE single point on a slab in our DFT code, with a search for lower electronic states, 2 runs (104 to 112 atoms): 42 to 56 s each on 16 vCPUs (AMD EPYC).", "rev-vdW-DF2 force constants of an adsorbate by finite differences in our DFT code, 2 runs (112 atoms): 422 to 594 s each on 16 vCPUs (AMD EPYC)."]}